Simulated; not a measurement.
{"formula": "BaY4S6", "space_group": "Cmcm", "property": "surface energy and work function", "of": {"face": "(1 3 0)", "termination": "Ba (out of BaS), with S (out of BaS) at 0.11 Å and 2 S at 0.42 Å beneath it as cut"}, "method": {"name": "r²SCAN on a slab", "program": "dft", "known_error": "In our r²SCAN tests, work functions were 0.2 eV too low on average and up to 0.7 (37 faces of 16 crystals), and five elements' mean surface energies within 21% of measurement; compounds' are untested."}, "notes": ["The surface stress is rough: in our test on one face of a metal, it went from 0.8 to 1.9 N/m with the mesh and the thickness.", "The cut isn't flat, but goes round some atoms.", "The cut breaks 8.9 Y–S (2.72 to 2.80 Å) and 3.3 Ba–S (3.07 to 3.17 Å) bonds per nm², for the two new faces together.", "The slab is bare and stoichiometric. A learned potential (PET-OMat) chose its cut and starting positions, from which r²SCAN relaxed it, with its middle held. A reconstruction may have been missed, and no other thickness was tried."], "values": {"surface_energy_J_per_m2": 0.59, "work_function_eV": 2.43, "tensile_surface_stress_averaged_over_directions_N_per_m": 1.2, "outer_atoms_move_out_from_slab_middle_A": {"Ba": 0.03}}, "structure": {"cell": {"a": 3.987, "b": 13.022, "c": 20.404}, "sites": [["Ba", "4c", 0, 0.159, 0.25], ["Y", "8f", 0, 0.0952, 0.627], ["Y", "8f", 0, 0.3627, 0.5398], ["S", "4a", 0, 0, 0], ["S", "4c", 0, 0.8385, 0.25], ["S", "8f", 0, 0.2696, 0.0848], ["S", "8f", 0, 0.4602, 0.656]], "relaxed_in": "r²SCAN", "starting_structure": "a calculated one from the Alexandria database", "slab": {"atoms": 88, "thickness_A": 11.7, "surface_cell": {"a": 8.84, "b": 20.4, "gamma": 90.0}}}, "ground_state": {"method": "r²SCAN", "program": "dft", "energy_above_hull_meV_per_atom": 25, "magnetic_order": "none"}, "run_times": {"this_property": ["The learned potential PET-OMat, first guess at the structure, which DFT may not use (22 atoms): 12 s on 4 vCPUs (AMD EPYC).", "The learned potential PET-OMat, screening and relaxations of candidate slabs, 4 runs: from 13 s (at most 112 atoms) to 5.5 min (at most 112 atoms, 14 faces) on 16 vCPUs (AMD EPYC), summing to 7.7 min.", "r²SCAN relaxation in a fixed cell, 4 runs (cell with vacuum): from 68 s (22 atoms, 60 k-points, 4 steps) to 5.0 min (132 atoms, 6 k-points, 6 steps) on 16 vCPUs, summing to 9.8 min.", "r²SCAN single point, 8 runs: from 58 s (22 atoms, 112 k-points, cell with vacuum) to 2.7 min (22 atoms, 495 k-points) on 16 vCPUs (Intel Xeon), summing to 15 min.", "Together these used 8.8 vCPU-hours.", "These runs were for 4 cuts of its faces together."]}}